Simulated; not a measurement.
{"formula": "HfNbNiP", "space_group": "P2_1/m", "property": "relaxed structure and formation energy", "method": {"name": "r²SCAN", "program": "dft", "known_error": "On compounds other than oxides and halides in our tests, it missed measured formation enthalpies by 0.06 eV per atom and volumes by 1.6% on average. Its competing phases and elements may have used any of our builds. Put on one zero, their energies agreed within 0.13 meV per atom in nine of ten, but about one magnetic run in fifty ended in another state."}, "notes": ["A learned potential took the relaxation's first steps, and DFT finished it. No distortion of lower symmetry was looked for, except any that an order of spins or orbitals brings, so the crystal may be unstable against one.", "The values with spin–orbit coupling rest on a further run, with no atom moved. All the others leave it out.", "The hull is built from a list of measured and predicted phases of these elements, in the same method. Most of those were relaxed by a learned potential and then loosely by DFT, which in a few left the potential's cell as it was.", "In our tests the cohesive energies of 22 transition metals missed by 0.4 eV per atom on average, and a compound carries its elements' errors in proportion.", "The states at the Fermi level are averaged over about 0.1 eV.", "Our list of phases has no other structure of this formula, so none was compared."], "values": {"formation_energy_eV_per_atom": -0.921, "energy_above_hull_meV_per_atom": 22, "cohesive_energy_eV_per_atom": 6.13, "band_gap_eV": 0.0, "states_at_fermi_level_per_eV_per_atom": 0.67, "unenhanced_sommerfeld_coefficient_mJ_per_K2_per_mol_of_atoms": 1.58, "density_g_per_cm3": 9.83, "volume_Å3_per_atom": 15.25, "magnetic_order": "none", "formation_energy_with_spin_orbit_eV_per_atom": -0.922, "band_gap_with_spin_orbit_eV": 0.0, "states_at_fermi_level_with_spin_orbit_per_eV_per_atom": 0.67, "dimensions_of_bonding": 3, "is_polar": false, "nearest_neighbours_Å": {"Ni–P": 2.24, "Nb–P": 2.58, "Hf–Ni": 2.64}, "neighbours": {"Hf": "4 Ni (1 at 2.64, 2 at 2.67 and 1 at 2.75 Å), 3 P (2 at 2.68 and 1 at 2.82 Å), 6 Hf (2 at 3.19, 2 at 3.30 and 2 at 3.56 Å) and 3 Nb (2 at 3.22 and 1 at 3.57 Å)", "Nb": "4 P (2 at 2.58, 1 at 2.61 and 1 at 2.75 Å), 3 Ni (2 at 2.66 and 1 at 2.75 Å), 6 Nb (2 at 3.07, 2 at 3.37 and 2 at 3.56 Å) and 3 Hf (2 at 3.22 and 1 at 3.57 Å)", "Ni": "2 P at 2.24 Å (105° apart), 4 Hf (1 at 2.64, 2 at 2.67 and 1 at 2.75 Å) and 3 Nb (2 at 2.66 and 1 at 2.75 Å)", "P": "2 Ni at 2.24 Å (105° apart), 4 Nb (2 at 2.58, 1 at 2.61 and 1 at 2.75 Å) and 3 Hf (2 at 2.68 and 1 at 2.82 Å)"}, "shortest_distances_of_other_pairs_Å": {"Ni–Ni": 3.56}, "lowest_mixture_of_other_formulas": [{"formula": "HfNbP", "space_group": "Pnma", "share_of_atoms": 0.529, "formation_energy_eV_per_atom": -1.129, "structure_is_from": "the Materials Project"}, {"formula": "HfNi3", "space_group": "R-3m", "share_of_atoms": 0.235, "formation_energy_eV_per_atom": -0.498, "structure_is_from": "the Materials Project"}, {"formula": "Nb5Ni4P4", "space_group": "I4/m", "share_of_atoms": 0.191, "formation_energy_eV_per_atom": -0.927, "structure_is_from": "the Materials Project"}, {"formula": "HfNiP", "space_group": "P-6m2", "share_of_atoms": 0.044, "formation_energy_eV_per_atom": -1.16, "structure_is_from": "Alexandria"}], "energy_above_that_mixture_meV_per_atom": 22}, "structure": {"cell": {"a": 5.031, "b": 3.558, "c": 7.268, "beta": 110.34}, "sites": [["Hf", "2e", 0.2052, 0.25, 0.4256], ["Nb", "2e", 0.1966, 0.25, 0.9319], ["Ni", "2e", 0.6446, 0.25, 0.2825], ["P", "2e", 0.6423, 0.25, 0.7949]], "relaxed_in": "r²SCAN", "before_relaxation": {"source": "a calculated one from the Open Quantum Materials Database", "space_group": "P2_1/m", "cell": {"a": 5.049, "b": 3.569, "c": 7.247, "beta": 110.24}, "sites": [["Hf", "2e", 0.2051, 0.25, 0.4254], ["Nb", "2e", 0.1957, 0.25, 0.9317], ["Ni", "2e", 0.6458, 0.25, 0.2829], ["P", "2e", 0.6439, 0.25, 0.7947]]}}, "notes_on_the_results": {"notes": ["Through its 3 P, Hf shares edges with 2 Hf and 1 Nb, and corners with 2 Hf (Hf–P–Hf 83°) and 10 Nb. Through its 4 P, Nb shares edges with 1 Hf and 4 Nb, and corners with 10 Hf and 4 Nb (Nb–P–Nb 87 to 139°). That count leaves out Ni.", "The formation energy is relative to hcp Hf, bcc Nb, ferromagnetic fcc Ni and black P (measured enthalpies usually start from red P or else from white P, which lies higher).", "No lower state came from starting with parallel or opposed spins."]}, "run_times": {"relaxation_and_ground_state": ["The learned potential PET-OMat, first guess at the structure, which DFT may not use (8 atoms): 12 s on 4 vCPUs (AMD EPYC).", "r²SCAN single point, 10 runs (8 atoms): from 8 s (80 k-points, spin-polarised) to 68 s (270 k-points, spin-polarised, light settings) on 4 vCPUs, summing to 5.4 min.", "r²SCAN single point, 5 runs: from 7 s (8 atoms, 756 k-points) to 25 s (16 atoms, 140 k-points, spin-polarised, light settings) on 16 vCPUs, summing to 85 s.", "r²SCAN relaxation, 2 runs (8 atoms): 9 s (320 k-points, 6 steps) and 11 s (756 k-points, 4 steps) on 16 vCPUs (AMD EPYC).", "r²SCAN single point with band energies (8 atoms, 378 k-points, bands at 492 k-points): 20 s on 16 vCPUs (Intel Xeon).", "r²SCAN single point with density of states (8 atoms, 144 k-points, 1,152-point k-mesh for the density of states): 9 s on 16 vCPUs (AMD EPYC).", "r²SCAN+SOC single point with density of states (8 atoms, 144 k-points, 1,152-point k-mesh for the density of states): 20 s on 16 vCPUs (AMD EPYC).", "Together these used 64 vCPU-minutes."]}}